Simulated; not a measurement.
{"formula": "HfTe5", "space_group": "Cm", "property": "band gap", "method": {"name": "HSE06, without phonons or spin–orbit coupling, but for the values that name the coupling", "program": "dft"}, "notes": ["The change that spin–orbit coupling makes to the gap is from HSE06 made self-consistent with it.", "The gap with the coupling is the one to compare with measurement.", "In our tests on 16 gaps under 4 eV, HSE06 with the coupling was 0.2 eV narrower than measured on average, and it can be 1 eV narrower in an ionic crystal.", "Coordinates of k are in the reciprocal axes of the conventional cell."], "structure": {"cell": {"a": 13.874, "b": 3.976, "c": 8.917, "beta": 127.69}, "sites": [["Hf", "2a", 0, 0, 0], ["Te", "2a", 0.0571, 0, 0.7318], ["Te", "2a", 0.3647, 0, 0.6854], ["Te", "2a", 0.5145, 0, 0.259], ["Te", "2a", 0.695, 0, 0.1925], ["Te", "2a", 0.7539, 0, 0.9136]], "relaxed_in": "r²SCAN+rVV10", "starting_structure": "a calculated one from the Alexandria database"}, "values": {"band_gap_eV": 0.54, "gap_type": "indirect", "valence_top_at": "zone-boundary point k = (1, 0, −0.5)", "conduction_bottom_at": "zone-boundary point k = (1, 0, 0)", "least_direct_gap_eV": 0.87, "least_direct_gap_at": "zone-boundary point k = (1, 0, −0.5)", "band_gap_with_spin_orbit_eV": 0.26, "least_direct_gap_with_spin_orbit_eV": 0.5}, "measured": ["Measured on HfTe5 (Cmcm): band gap 0.02 eV (single crystal, Arrhenius fit of resistance).", "Measured on HfTe5 (Cmcm): band gap 0.01 eV (single crystal, 15 K, ARPES).", "Measured on HfTe5 (Cmcm): band gap 0.03 eV (single crystal, Arrhenius fit of resistivity)."], "ground_state": {"method": "r²SCAN+rVV10", "program": "dft", "energy_above_hull_meV_per_atom": 40, "band_gap_eV": 0.36, "band_gap_with_spin_orbit_eV": 0.13, "magnetic_order": "none"}, "notes_on_the_results": {"notes": ["The remaining notes are on the crystal's structure and ground state.", "The crystal lies 40 meV per atom above another structure of this formula, a measured one (COD 1527386) in space group Cmcm."], "on_the_method": {"known_error": "In our tests on 27 semiconductors to which it gave under 1 eV, HSE06 missed the measured gap by 0.2 eV on average."}}, "run_times": {"this_property": ["HSE06 single point with band energies, 2 runs (6 atoms): 27 s (24 k-points, bands at 3 k-points) and 43 s (81 k-points, bands at 8 k-points) on 16 vCPUs (AMD EPYC).", "HSE06+SOC single point with band energies (6 atoms, 24 k-points, bands at 3 k-points): 3.0 min on 16 vCPUs (AMD EPYC).", "Together these used 67 vCPU-minutes."]}}